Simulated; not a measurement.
{"formula": "Ba3PdSn2O9", "space_group": "P-3m1", "property": "electronic permittivity and Born charges", "method": {"name": "HSE06 perturbation theory, with the ions held, on the structure from r²SCAN", "program": "dft", "known_error": "In our tests of HSE06 on 19 crystals without moments, the electronic permittivity was typically 2% from the measured one, and at worst 35% too low."}, "notes": ["The indices and the reflectance, at normal incidence, hold well below the gap and above the vibrations, and the polarisability is by Clausius and Mossotti's relation. A single permittivity is a mean over directions, and the single index and the reflectance follow from the mean electronic permittivity. The principal indices are listed lowest first, and the birefringence is their spread.", "Tensors have x along a and y in the plane of a and b, and a Born tensor is that of the atom at its site's listed position, with a row for each direction of the field. An element's sites are numbered in the structure's order.", "The structure's stability wasn't tested in HSE06.", "The values leave out spin–orbit coupling.", "The remaining notes are on the crystal's structure and ground state.", "The gap of an oxide of Zn, Cd, In or tetravalent Sn in r²SCAN is often half the real one."], "caution": "Some of these results are doubtful; see the notes after them.", "values": {"electronic_permittivity": 5.65, "refractive_index": 2.38, "principal_refractive_indices": [2.359, 2.387, 2.387], "birefringence": 0.028, "reflectance_below_the_gap": 0.166, "electronic_polarisability_Å3_per_formula_unit": 29.9, "electronic_permittivity_tensor": [[5.7, 0, 0], [0, 5.7, 0], [0, 0, 5.56]], "born_charges_e": [{"site": "Ba1", "mean": 2.79, "tensor": [[2.53, 0, 0], [0, 2.53, 0], [0, 0, 3.3]]}, {"site": "Ba2", "mean": 2.72, "tensor": [[2.87, 0, 0], [0, 2.87, 0], [0, 0, 2.44]]}, {"site": "Pd", "mean": 3.65, "tensor": [[3.96, 0, 0], [0, 3.96, 0], [0, 0, 3.03]]}, {"site": "Sn", "mean": 5.5, "tensor": [[5.44, 0, 0], [0, 5.44, 0], [0, 0, 5.63]]}, {"site": "O1", "mean": -2.51, "tensor": [[-2.1, 0, 0], [0, -2.6, -0.37], [0, -1.0, -2.82]]}, {"site": "O2", "mean": -2.56, "tensor": [[-3.26, 1.02, -1.4], [1.02, -2.09, 0.81], [-1.06, 0.61, -2.33]]}]}, "structure": {"cell": {"a": 5.794, "c": 7.095}, "sites": [["Ba", "1a", 0, 0, 0], ["Ba", "2d", "1/3", "2/3", 0.3405], ["Pd", "1b", 0, 0, 0.5], ["Sn", "2d", "1/3", "2/3", 0.8332], ["O", "3e", 0.5, 0, 0], ["O", "6i", 0.1651, 0.8349, 0.6661]], "relaxed_in": "r²SCAN", "starting_structure": "a calculated one from the Alexandria database"}, "ground_state": {"method": "r²SCAN", "program": "dft", "energy_above_hull_meV_per_atom": 57, "magnetic_order": "none"}, "notes_on_the_results": {"notes": ["Where the gap without exact exchange is narrow or closed, as it is here, HSE06's electronic permittivity can be far off."]}, "run_times": {"this_property": ["HSE06 single point (15 atoms, 36 k-points): 7 s on 16 vCPUs (AMD EPYC).", "HSE06 DFPT permittivity and Born charges with their ground state (15 atoms, 36 k-points, further k-points of its own for the field's response): 50 s on 16 vCPUs (AMD EPYC).", "Together these used 15 vCPU-minutes."]}}